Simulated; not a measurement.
{"formula": "Hf4NSe5", "space_group": "C2/m", "property": "optical response and colour of a metal", "method": {"name": "r²SCAN", "program": "dft", "known_error": "In our tests on 21 metals, its reflectance near 633 nm missed the measured one by 4 percentage points in the median, but by 19 to 28 in copper, TiN and AuAl₂, and in an earlier test by 38 in VN."}, "notes": ["The spectrum is that of independent particles, without local fields or spin–orbit coupling. The free electrons' damping isn't calculated, but taken as 0.1 eV. The transitions between bands are smeared by 0.1 eV, and their lifetimes, which would smooth peaks and dips, are left out.", "A reflectance is a flat surface's at normal incidence, and the colour is that of its mirror reflection in daylight. They and ε are means over polarisations. The film is free-standing and has that mean ε, and the sunlight is AM1.5G. The sphere is far smaller than the wavelength, and a value for a range is a mean over photon energy.", "The lowest plasmon is taken as the first energy at which ε₁ rises through zero with an ε₂ under 2, or under 5 if that zero is sharp. The strongest peak of energy loss can lie far higher. Over 8 eV ε₁ often grazes zero, so the plasmon can be many eV wide, and another zero could have counted. Its energy hasn't been tested against measurement."], "values": {"unscreened_plasma_energy_of_free_electrons_eV": 2.32, "least_unscreened_plasma_energy_over_polarisations_eV": 0.95, "polarisation_of_plasmon_and_onset": "in the direction in which the crystal conducts best", "lowest_plasmon_eV": 20.21, "interband_onset_eV": null, "reflectance_percent": {"450 nm": 41, "550 nm": 43, "633 nm": 41, "650 nm": 40}, "permittivity_at_633_nm": {"ε1": 12, "ε2": 12}, "interband_ε2": {"0.5 eV": 8.6, "0.75 eV": 3.0, "1 eV": 3.1, "1.25 eV": 5.9, "1.5 eV": 7.9, "2 eV": 13, "3 eV": 8.7, "5 eV": 7.4}, "colour_CIELAB": {"L*": 71, "a*": -3, "b*": 2, "C*": 4}, "sunlight_absorbed_by_an_opaque_piece_percent": 60, "daylight_through_a_10_nm_film_percent": 30, "width_of_hyperbolic_range_eV": 0.62, "absorption_of_a_small_sphere_in_water_um2_per_um3": {"400 to 700 nm": 15, "700 to 1350 nm": 5.6}, "mean_interband_ε2_from_800_to_2500_nm": 5.0}, "structure": {"cell": {"a": 16.106, "b": 3.576, "c": 7.326, "beta": 102.66}, "sites": [["Hf", "4i", 0.1426, 0, 0.0708], ["Hf", "4i", 0.5007, 0, 0.7843], ["N", "2a", 0, 0, 0], ["Se", "2c", 0, 0, 0.5], ["Se", "4i", 0.3301, 0, 0.178], ["Se", "4i", 0.3353, 0, 0.6625]], "relaxed_in": "r²SCAN", "starting_structure": "a guess, made by putting other elements into a known structure and scaling its cell"}, "ground_state": {"method": "r²SCAN", "program": "dft", "energy_above_hull_meV_per_atom": 106, "magnetic_order": "none"}, "notes_on_the_results": {"notes": ["The free electrons' plasma energy is 2.32 eV (3.6 along b, 1.4 at 16° from a and 0.9 at 29° from c). The plasmon is given for light polarised in the direction in which the crystal conducts best. That polarisation's ε₁ first rises through zero at 1.08 eV, but with an ε₂ of 5.4 that is too damped to count as a plasmon. The lowest zero that is sharp, or has little loss, is the plasmon at 20.21 eV.", "Up to 8 eV, the mean ε₂ of the transitions between bands has local peaks of 15 at 2.4 eV and 8.6 at 5.8 eV. For light polarised in the direction in which the crystal conducts best, the ε₂ of the transitions between bands is already over 1 at 0.3 eV, the lowest energy that is looked at, so no onset is given. A clear window, in which it stays under 1 just above the plasmon, is looked for only where the plasmon lies under 5 eV.", "At 633 nm, depending on the polarisation, the reflectance runs from 35 to 44%, a contrast of 9 points.", "Between 0.5 and 5 eV, a small sphere of it in water absorbs with its most prominent peak at 3.35 eV, where its cross-section for each volume is 30 μm² per μm³ and ε is 1.7 + 4.9i for the polarisation that absorbs most. The sphere's plasmon needs ε₁ near −3.5 and a small ε₂.", "From 0.36 eV to 0.98 eV the crystal is hyperbolic: ε₁ is negative for one polarisation and positive for another, and in both larger in size than ε₂. The loss matters least at 0.76 eV, where ε is −22 + 6.3i along b and 13 + 1.0i at 3° from c. Its lower end is set by the positive ε₁, and just beyond it ε is 8.7 + 8.9i at 48° from c. Its upper end is set by the negative ε₁, and just beyond it ε is −4.1 + 4.2i along b."]}, "run_times": {"this_property": ["r²SCAN single point with independent-particle optics (10 atoms, 288 k-points, 144-point k-mesh for the optics, 175 bands, k·p interpolation between the k-points): 5.1 min on 4 vCPUs (Intel Xeon)."]}}